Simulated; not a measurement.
{"formula": "Sr2AgZn2", "space_group": "C2/m", "property": "Bader charges", "method": {"name": "r²SCAN, with Bader's analysis of the density", "program": "our DFT code", "known_error": "In our tests on over 100 crystals, our DFT code's and VASP's mean charges of an element differed by 0.01 e in the median, and by about 0.3 e at most, in perchlorates, where our DFT code's match a calculation with all the electrons."}, "notes": ["Sites are numbered by element in the order of the structure's list, and are given only where an element's atoms differ by 0.05 e or more.", "A Bader charge is not an oxidation state: in a salt it's usually smaller, and in an alloy it also counts how the atoms share the space.", "Our own script averages the atoms' charges, and gives any maximum of the density on a bond between two like atoms of a non-metal or metalloid to those atoms.", "Electrons between the atoms, as in an electride, count as an atom's unless the density has a maximum there."], "structure": {"cell": {"a": 11.64, "b": 4.573, "c": 11.858, "beta": 117.19}, "sites": [["Sr", "4i", 0.0951, 0, 0.3909], ["Sr", "4i", 0.3001, 0, 0.8519], ["Ag", "4i", 0.4197, 0, 0.1759], ["Zn", "4i", 0.0442, 0, 0.9195], ["Zn", "4i", 0.3913, 0, 0.3901]], "relaxed_in": "r²SCAN", "starting_structure": "a calculated one from the Alexandria database"}, "values": {"mean_charges_e": {"Sr": 1.31, "Ag": -1.01, "Zn": -0.8}, "charges_of_unlike_sites_e": {"Sr1": 1.26, "Sr2": 1.35, "Zn1": -0.53, "Zn2": -1.08}, "mean_basin_volumes_Å3": {"Sr": 22.6, "Ag": 32.0, "Zn": 31.6}}, "ground_state": {"method": "r²SCAN", "program": "our DFT code", "energy_above_hull_meV_per_atom": 27, "magnetic_order": "none"}, "run_times": {"this_property": ["Our DFT code, r²SCAN single point with Bader charges (10 atoms, 384 k-points): 21 s on 16 vCPUs (AMD EPYC)."]}}